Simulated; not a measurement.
{"formula": "LaAl3H12", "space_group": "R-3m", "property": "spin–orbit splittings at the band edges", "method": {"name": "r²SCAN with spin–orbit coupling", "program": "dft", "known_error": "In our tests on 11 semiconductors with no atom heavier than tellurium, r²SCAN's split-off energies were typically 5% under the measured ones (in Carrier and Wei, arXiv:cond-mat/0403409), while its gaps are usually too narrow, and its spin splittings have had only one test against measurement (Sakano et al., arXiv:1205.3005)."}, "notes": ["The bands, and so the gap, were made self-consistent with spin–orbit coupling, with no atom moved.", "The crystal has an inversion, which with time reversal keeps every level twofold, so no band's spins are split.", "Coordinates of k are in the reciprocal axes of the conventional cell.", "The remaining notes are on the crystal's structure and ground state.", "The gap in r²SCAN is typically 20 to 30% too narrow, by our tests."], "values": {"r²SCAN_gap_without_the_coupling_eV": 3.83, "r²SCAN_gap_with_the_coupling_eV": 3.84, "valence_top_at": "zone-boundary point k = (0, 0.5, 1)", "conduction_bottom_at": "near k = (0.48, 0, 0.6)", "valence_spin_splitting_meV": 0, "valence_spin_splitting_coefficient_α_eV_Å": 0, "conduction_spin_splitting_meV": 0, "conduction_spin_splitting_coefficient_α_eV_Å": 0}, "structure": {"cell": {"a": 6.81, "c": 14.786}, "sites": [["La", "3a", 0, 0, 0], ["Al", "9d", 0.5, 0, 0.5], ["H", "18h", 0.117, 0.883, 0.1398], ["H", "18h", 0.1438, 0.8562, 0.7237]], "relaxed_in": "r²SCAN", "starting_structure": "a calculated one from the Alexandria database"}, "ground_state": {"method": "r²SCAN", "program": "dft", "energy_above_hull_meV_per_atom": 50, "magnetic_order": "none"}, "notes_on_the_results": {"notes": ["Without the coupling, neither edge is a threefold level that lies clear of the other bands, so no split-off energy is given."]}, "run_times": {"this_property": ["r²SCAN+SOC single point with band energies (16 atoms, 4×4×4 k-mesh, with a search for the band edges over many further k-points): 11 s on 16 vCPUs (Intel Xeon)."]}}